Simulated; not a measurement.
{"conductor": "Mo (bcc)", "space_group": "Im-3m (229)", "shape": "a free-standing (110) film", "atoms_in_the_bare_cut's_repeat": "Mo5", "cover_on_the_upper_face": "F", "nominal_thickness_nm_at_r²SCAN's_lattice": 1.12, "series": ["The (110) films of Mo (bcc), with F on the upper face", "Covers on the 1.12 nm (110) film of Mo (bcc)"], "about": "The ballistic conductance counts the channels that are open along the current, with the atoms at rest. It's the most that this perfect periodic structure could pass, with ideal contacts, and isn't a resistivity: a real line conducts far less once it's longer than a mean free path, and roughness can scatter its surface's states most.", "method": "Plane-wave PAW DFT in VASP, in r²SCAN, PBEsol and RPBE, at 450 eV, with the datasets F and Mo_pv, about 13 Å of vacuum and no dipole correction. The structure is r²SCAN's, and in PBEsol and RPBE it's scaled evenly to that method's own bulk volume, without being relaxed again. The self-consistent run, which gives the work function, has a Gaussian smearing of 0.06 eV, and k-points that span 60 Å or more. In its fixed potential we took the bands and their slopes at 330 k-points in r²SCAN. Our own script then continued each level linearly across its cell of that mesh, found the chemical potential at 300 K, and averaged the number of open channels over the electrons' energies. The bulk's values are calculated likewise, along the same direction. The nominal thickness is that of a layer that holds the conductor's atoms at the bulk's mean volume for an atom. The adsorption energy is over the bare film and half of a molecule of F2, at 0 K and with no zero-point energy, so a negative one binds. 1 fΩ m² is 10⁻¹⁵ Ω m², and one quantum is 77.5 µS.", "structure_found_by": "It's a flat cut through the crystal. It keeps r²SCAN's bulk lattice along its plane, in the shortest repeat. PBEsol relaxed all its atoms, both as cut and from a shaken start with no symmetry. The shaken one ended no lower, to within 4 meV, so r²SCAN then relaxed the other. Longer repeats and other packings weren't searched, so it needn't be the lowest form, and a real film might reconstruct or break up. One F atom in each 2 of those repeats was then set on the upper face at 6 places in turn, and the whole film was shaken and relaxed in PBEsol. Those ended up to 0.41 eV apart, and r²SCAN relaxed the lowest, in any symmetry that it nearly had and that cost it no energy. Other coverages, other orders and starts beneath the face weren't tried. The cover has one atom in every 2 repeats of the bare film, or 7.1 per nm². It's perfectly ordered, so it changes the bands but scatters nothing. Its atoms lie 3.2 Å apart, in rows that are 4.5 Å apart and run at 55° to [1-1-1] and 0° to [001]. r²SCAN's relaxation has 0.1 eV of smearing, and k-points that span 40 Å or more. With those it also tried a start with parallel moments and one with mixed signs. No moment of 0.1 μB stayed that lowers the cell by 3 meV, so the final runs start with no spin.", "tests": "Our sums gave free electrons' exact conductance within 1% in one, two and three dimensions, but they can miscount at a node or a small gap, usually upwards, unless the mesh there is very fine. Several metals' bulk conductances are within about 1% of those that a second code, our DFT code, gave by another method, and CoSi's and CuAl2's within 3%. A finer mesh moved most tested bulks' by at most about 1%. In seven films, of Cu, Ru, Mo, NiAl, MoP, CoSi and NbAs, a cutoff of 600 eV, 5 Å more vacuum, denser k-points or a finer mesh for the bands moved r²SCAN's conductance by at most 1.1%, its excess energy by 0.4% and its work function by 0.03 eV (0.7%). ", "lab_check": "The conductance hasn't been checked against measurements. The work functions missed our check, on 24 clean faces of ten elements, in films of 1.5 nm or more, against Derry, Kern and Worth's recommended values (as arXiv:1902.07811 quotes them). On average r²SCAN's were 0.28 eV (5.9%) off, PBEsol's 0.20 eV (4.2%) and RPBE's 0.41 eV (8.7%), mostly too low, where our mark was 5%. Their changes between faces were 38 to 43% off, against a mark of 35%, though about 89% had the right sign.", "results": {"r²SCAN": {"ballistic_conductance_along": {"[1-1-1]": {"in_quanta_of_2e2_over_h_per_nm_of_width": 14.3, "per_area_of_the_cross_section_per_fOhm_m2": 0.991, "the_bulk's_per_fOhm_m2": 1.2, "over_the_bulk's": 0.823, "over_the_bare_film's": 0.747, "quanta_with_the_chemical_potential_shifted_by_eV": {"-0.2": 15.2, "-0.1": 15.2, "+0.1": 14.9, "+0.2": 15.8}, "conductivity_over_the_bulk's_if_all_states_had_one_lifetime": 0.588}, "[001]": {"in_quanta_of_2e2_over_h_per_nm_of_width": 14.3, "per_area_of_the_cross_section_per_fOhm_m2": 0.996, "the_bulk's_per_fOhm_m2": 1.23, "over_the_bulk's": 0.809, "over_the_bare_film's": 0.732, "quanta_with_the_chemical_potential_shifted_by_eV": {"-0.2": 15.1, "-0.1": 14.8, "+0.1": 14.7, "+0.2": 15.3}, "conductivity_over_the_bulk's_if_all_states_had_one_lifetime": 0.635}}, "density_of_states_at_the_chemical_potential_per_eV_and_atom_of_the_conductor": 0.651, "the_bulk's_density_of_states": 0.543, "mean_of_the_two_faces'_work_functions_eV": 4.87, "adsorption_energy_eV_per_atom": -4.3}, "PBEsol": {"lengths_scaled_by": 0.992, "ballistic_conductance_along": {"[1-1-1]": {"in_quanta_of_2e2_over_h_per_nm_of_width": 15.6, "per_area_of_the_cross_section_per_fOhm_m2": 1.09, "the_bulk's_per_fOhm_m2": 1.29, "over_the_bulk's": 0.844, "over_the_bare_film's": 0.766, "quanta_with_the_chemical_potential_shifted_by_eV": {"-0.2": 15.8, "-0.1": 16.1, "+0.1": 15.6, "+0.2": 16.7}, "conductivity_over_the_bulk's_if_all_states_had_one_lifetime": 0.578}, "[001]": {"in_quanta_of_2e2_over_h_per_nm_of_width": 16.0, "per_area_of_the_cross_section_per_fOhm_m2": 1.12, "the_bulk's_per_fOhm_m2": 1.31, "over_the_bulk's": 0.853, "over_the_bare_film's": 0.78, "quanta_with_the_chemical_potential_shifted_by_eV": {"-0.2": 15.8, "-0.1": 16.0, "+0.1": 15.7, "+0.2": 16.3}, "conductivity_over_the_bulk's_if_all_states_had_one_lifetime": 0.643}}, "density_of_states_at_the_chemical_potential_per_eV_and_atom_of_the_conductor": 0.734, "the_bulk's_density_of_states": 0.584, "mean_of_the_two_faces'_work_functions_eV": 4.91, "adsorption_energy_eV_per_atom": -4.08}, "RPBE": {"lengths_scaled_by": 1.0062, "ballistic_conductance_along": {"[1-1-1]": {"in_quanta_of_2e2_over_h_per_nm_of_width": 15.0, "per_area_of_the_cross_section_per_fOhm_m2": 1.04, "the_bulk's_per_fOhm_m2": 1.22, "over_the_bulk's": 0.851, "over_the_bare_film's": 0.765, "quanta_with_the_chemical_potential_shifted_by_eV": {"-0.2": 15.2, "-0.1": 15.5, "+0.1": 15.2, "+0.2": 16.0}, "conductivity_over_the_bulk's_if_all_states_had_one_lifetime": 0.588}, "[001]": {"in_quanta_of_2e2_over_h_per_nm_of_width": 15.0, "per_area_of_the_cross_section_per_fOhm_m2": 1.03, "the_bulk's_per_fOhm_m2": 1.25, "over_the_bulk's": 0.829, "over_the_bare_film's": 0.757, "quanta_with_the_chemical_potential_shifted_by_eV": {"-0.2": 15.4, "-0.1": 15.3, "+0.1": 15.2, "+0.2": 15.5}, "conductivity_over_the_bulk's_if_all_states_had_one_lifetime": 0.631}}, "density_of_states_at_the_chemical_potential_per_eV_and_atom_of_the_conductor": 0.745, "the_bulk's_density_of_states": 0.602, "mean_of_the_two_faces'_work_functions_eV": 4.7, "adsorption_energy_eV_per_atom": -3.8}}, "agreement_on_the_conductance_per_area": {"[1-1-1]": {"range_across_methods_as_percent_of_their_mean": 9, "it_is": "below the bulk's in every method"}, "[001]": {"range_across_methods_as_percent_of_their_mean": 12, "it_is": "below the bulk's in every method"}}, "inside_the_film": {"about": "In r²SCAN. The shares of the conductance along [1-1-1] weigh each state by its projections on the atoms' spheres, which favour d orbitals.", "layers": 5, "spacings_of_the_top_layers_in_the_bulk_and_here_A": [[2.23, 2.175], [2.23, 2.245], [2.23, 2.246]], "the_cover": {"atoms_per_nm2": 7.1, "height_over_the_conductor's_highest_atom_A": 1.54, "bonds_within_1.25_times_its_shortest_A": {"Mo": [2.1, 2.13]}, "percent_of_the_conductance": 1.0}, "percent_of_the_conductance_by_layer_from_the_top": [["Mo2", 22.7], ["Mo2", 14.3], ["Mo2", 16.0], ["Mo2", 14.5], ["Mo2", 31.6]]}, "structure_in_r²SCAN": {"repeat_A": [[1.821, 2.5753, 0.0], [-3.642, 2.5753, 0.0]], "currents'_directions": {"[1-1-1]": [1.0, 0.0, 0.0], "[001]": [0.577, 0.816, 0.0]}, "atoms_A": [["Mo", 0.04, -0.047, 7.57], ["Mo", 0.946, 1.242, 9.692], ["Mo", 0.045, -0.049, 11.939], ["Mo", 0.946, 1.258, 14.182], ["Mo", 0.188, -0.06, 16.35], ["Mo", -0.872, 2.533, 7.572], ["Mo", 0.043, 3.817, 9.693], ["Mo", -0.88, 2.525, 11.939], ["Mo", 0.04, 3.794, 14.186], ["Mo", -1.046, 2.53, 16.369], ["F", -0.534, 1.152, 17.908]]}, "run_times": ["r²SCAN relaxation of a bulk crystal, in VASP, 2 runs (1 atoms): 13 to 24 s each on 16 vCPUs (AMD EPYC).", "r²SCAN bands of a bulk crystal, in VASP (1 atoms): 185 s on 16 vCPUs (AMD EPYC).", "PBEsol relaxation of a bulk crystal, in VASP, 2 runs (1 atoms): 6 to 12 s each on 16 vCPUs (AMD EPYC).", "PBEsol bands of a bulk crystal, in VASP (1 atoms): 104 s on 16 vCPUs (AMD EPYC).", "RPBE relaxation of a bulk crystal, in VASP, 2 runs (1 atoms): 9 to 10 s each on 16 vCPUs (AMD EPYC).", "RPBE bands of a bulk crystal, in VASP (1 atoms): 79 s on 16 vCPUs (AMD EPYC).", "PBEsol relaxation of a film, in VASP, 9 runs (5 to 11 atoms): 96 to 2,150 s each on 16 vCPUs (AMD EPYC, Intel Xeon).", "r²SCAN relaxation of a film, in VASP, 2 runs (5 to 11 atoms): 248 to 2,171 s each on 16 vCPUs (AMD EPYC).", "r²SCAN single point of a film, in VASP, 5 runs (5 to 11 atoms): 109 to 1,873 s each on 16 vCPUs (AMD EPYC).", "r²SCAN bands of a film, in VASP, 2 runs (5 to 11 atoms): 540 to 3,476 s each on 16 vCPUs (Intel Xeon).", "r²SCAN single point of a bulk crystal, in VASP (1 atoms): 61 s on 16 vCPUs (AMD EPYC).", "PBEsol bands of a film, in VASP, 2 runs (5 to 11 atoms): 224 to 1,499 s each on 16 vCPUs (AMD EPYC).", "PBEsol single point of a bulk crystal, in VASP (1 atoms): 27 s on 16 vCPUs (AMD EPYC).", "RPBE bands of a film, in VASP, 2 runs (5 to 11 atoms): 242 to 1,068 s each on 16 vCPUs (AMD EPYC).", "RPBE single point of a bulk crystal, in VASP (1 atoms): 32 s on 16 vCPUs (AMD EPYC).", "r²SCAN relaxation of a molecule, in VASP, 2 runs (2 atoms): 22 to 31 s each on 16 vCPUs (AMD EPYC).", "r²SCAN single point of a molecule, in VASP (2 atoms): 42 s on 16 vCPUs (AMD EPYC).", "PBEsol single point of a film, in VASP (5 atoms): 102 s on 16 vCPUs (AMD EPYC).", "PBEsol relaxation of a molecule, in VASP, 2 runs (2 atoms): 6 to 47 s each on 16 vCPUs (AMD EPYC).", "PBEsol single point of a molecule, in VASP (2 atoms): 12 s on 16 vCPUs (AMD EPYC).", "RPBE single point of a film, in VASP (5 atoms): 63 s on 16 vCPUs (AMD EPYC).", "RPBE relaxation of a molecule, in VASP, 2 runs (2 atoms): 8 to 17 s each on 16 vCPUs (AMD EPYC).", "RPBE single point of a molecule, in VASP (2 atoms): 12 s on 16 vCPUs (AMD EPYC)."]}